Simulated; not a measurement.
{"formula": "AlSn4Sb5", "space_group": "R3m", "property": "effective masses", "method": {"name": "r²SCAN+rVV10 without spin–orbit coupling or phonons, as the bare bands' conductivity masses, averaged over each edge's carriers at 300 K", "program": "The DFT code and BoltzTraP2 26.3.1", "known_error": "In our tests against HSE06 with spin–orbit coupling, r²SCAN's mean masses were 8% off for the electrons of 12 semiconductors and 13% off for the holes of nine, which were mostly too light."}, "notes": ["A carrier's mass is the harmonic mean over directions.", "The distance to the next band is the least at one k-point, among the states within 0.1 eV of the edge.", "Spin–orbit coupling on its heavy atoms can change the masses markedly.", "Coordinates of k are in the reciprocal axes of the conventional cell.", "The remaining notes are on the crystal's structure and ground state.", "With spin–orbit coupling a gap in r²SCAN+rVV10 is usually too narrow, so it needn't be nearer the real one than the gap without."], "caution": "The crystal's structure or ground state is in some doubt; see the notes after the results.", "values": {"electron_mass_mₑ": 0.52, "electron_masses_by_direction_mₑ": {"in the ab plane": 0.39, "along c": 1.6}, "electron_density_of_states_mass_mₑ": 1.0, "effective_density_of_conduction_states_at_300_K_per_cm3": 2.6e+19, "conduction_bottom_at": "zone-boundary point k = (0, 0.5, 1)", "distance_to_the_next_conduction_band_eV": 0.19, "hole_mass_mₑ": 0.34, "hole_masses_by_direction_mₑ": {"in the ab plane": 1.2, "along c": 0.14}, "hole_density_of_states_mass_mₑ": 1.3, "effective_density_of_valence_states_at_300_K_per_cm3": 3.9e+19, "valence_top_at": "near k = (0.04, 0.04, 0)", "distance_to_the_next_valence_band_eV": 0.1}, "structure": {"cell": {"a": 4.357, "c": 68.837}, "sites": [["Al", "3a", 0, 0, 0], ["Sn", "3a", 0, 0, 0.1952], ["Sn", "3a", 0, 0, 0.3873], ["Sn", "3a", 0, 0, 0.6079], ["Sn", "3a", 0, 0, 0.8005], ["Sb", "3a", 0, 0, 0.1543], ["Sb", "3a", 0, 0, 0.3463], ["Sb", "3a", 0, 0, 0.5477], ["Sb", "3a", 0, 0, 0.7398], ["Sb", "3a", 0, 0, 0.9619]], "relaxed_in": "r²SCAN+rVV10", "starting_structure": "a calculated one from the Alexandria database"}, "ground_state": {"method": "r²SCAN+rVV10", "program": "dft", "energy_above_hull_meV_per_atom": 127, "magnetic_order": "none"}, "notes_on_the_results": {"notes": ["The remaining notes are on the crystal's structure and ground state.", "In r²SCAN+rVV10, a gap as narrow as this crystal's is often half the real one, or less."]}, "run_times": {"this_property": ["r²SCAN+rVV10 single point with band energies, 2 runs (10 atoms, 64 k-points): 17 s (bands at 1 k-point) and 23 s (bands at 24 k-points) on 4 vCPUs (AMD EPYC).", "r²SCAN+rVV10 single point with band energies, 5 runs (10 atoms, 64 k-points): from 19 s (bands at 132 k-points) to 36 s (bands at 255 k-points) on 16 vCPUs (AMD EPYC), summing to 2.0 min.", "BoltzTraP2, band interpolation and Boltzmann transport (10 atoms, 7 bands, 586 irreducible k-points): 26 s on 4 vCPUs (AMD EPYC).", "Together these used 37 vCPU-minutes."]}}